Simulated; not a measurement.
{"formula": "KBiHgS3", "space_group": "P2_1/m", "property": "orbital make-up of the electronic states", "method": {"name": "r²SCAN+rVV10, with Löwdin's projections of the states", "program": "our DFT code", "known_error": "In our tests on 61 crystals, our DFT code and VASP agreed within 0.05 eV on a centre and 1 point on a share nine times in ten, but another choice of orbitals often changes a share by 10 to 60% of itself, and typically moves a centre by 0.1 eV, or by 0.3 for an early metal's d and 0.7 for a metal's p."}, "notes": ["Our DFT code projects the states on free atoms' orbitals, made orthogonal by Löwdin's method, and our own script averages over energy, so counts and shares are approximate.", "A shell's centre is the mean energy of the middle 80% of its filled states, over all its element's atoms, and its marks are the means around their 10% and 90% points. Its count includes its share of the bonds, so a formally empty shell has one too.", "Energies are from the valence-band top, and states are counted down to −17 eV. A shell may have gaps between its marks, so its centre is a mean and needn't be a level. Weight in a distant band can pull a mark far out, and the centre too.", "The shares of the highest filled and the lowest empty state are means over any states that are degenerate with them. Those within 0.3 eV can differ, since a flatter band nearby can outweigh that state.", "The rest of the states lies in shells that aren't named, such as most elements' outer s, or in no orbital, as between the atoms. Most metals' empty p shells aren't projected on, so their neighbours' counts and shares take in part of that weight.", "These states are calculated without spin–orbit coupling, which would split Bi 6p and Hg 5d.", "The remaining notes are on the crystal's structure and ground state.", "Without spin–orbit coupling, the gap in r²SCAN+rVV10 of a compound of Pb, Bi or Po can be far wider than the real one, as it is in PbTe and Bi₂Te₃.", "With spin–orbit coupling a gap in r²SCAN+rVV10 is usually too narrow, so it needn't be nearer the real one than the gap without."], "values": {"filled_shells": {"K 3p": {"electrons_per_atom": 6.0, "centre_eV": -13.02, "lower_mark_eV": -13.2, "upper_mark_eV": -12.7}, "Bi 6s": {"electrons_per_atom": 1.9, "centre_eV": -9.81, "lower_mark_eV": -13.4, "upper_mark_eV": -3.1}, "Bi 6p": {"electrons_per_atom": 2.2, "centre_eV": null, "lower_mark_eV": null, "upper_mark_eV": -1.8}, "Hg 5d": {"electrons_per_atom": 9.9, "centre_eV": -6.21, "lower_mark_eV": -6.6, "upper_mark_eV": -4.8}, "S 3p": {"electrons_per_atom": 4.9, "centre_eV": -1.78, "lower_mark_eV": -4.7, "upper_mark_eV": -0.4}}, "shares_within_0.3_eV_of_the_valence_band_top_percent": {"S 3p": 88, "Hg 5d": 7, "Bi 6s": 2, "Bi 6p": 1, "the rest": 2}, "shares_within_0.3_eV_of_the_conduction_band_bottom_percent": {"Bi 6p": 50, "S 3p": 20, "Bi 6s": 1, "the rest": 30}, "shares_of_the_highest_filled_state_percent": {"S 3p": 86, "Hg 5d": 12, "the rest": 2}, "shares_of_the_lowest_empty_state_percent": {"Bi 6p": 62, "S 3p": 10, "the rest": 28}}, "structure": {"cell": {"a": 8.693, "b": 4.138, "c": 9.576, "beta": 100.64}, "sites": [["K", "2e", 0.174, 0.25, 0.2254], ["Bi", "2e", 0.6556, 0.25, 0.133], ["Hg", "2e", 0.116, 0.25, 0.6087], ["S", "2e", 0.1275, 0.25, 0.8761], ["S", "2e", 0.5753, 0.25, 0.8607], ["S", "2e", 0.7898, 0.25, 0.5022]], "relaxed_in": "r²SCAN+rVV10", "starting_structure": "a calculated one from the Alexandria database"}, "ground_state": {"method": "r²SCAN+rVV10", "program": "our DFT code", "energy_above_hull_meV_per_atom": 67, "magnetic_order": "none"}, "notes_on_the_results": {"notes": ["Part of Bi 6p lies far down, among the s bands, which pull its lower mark down to −11.7 eV, and can pull its centre too, which comes out at −3.98 eV, so neither is given as a value.", "The highest energy at which K 3p holds most of the states is −12.82 eV, with no empty range between that and the next filled states."]}, "run_times": {"this_property": ["Our DFT code, r²SCAN+rVV10 single point with density of states (12 atoms, 54 k-points, 588-point k-mesh for the density of states): 54 s on 16 vCPUs (Intel Xeon)."]}}